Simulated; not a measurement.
{"material": "amorphous AlSmO₃ on GaN", "family": "amorphous insulators on GaN and silicon carbide", "design": {"channel": "GaN", "host": "Al", "guest": "Sm", "share": 0.5, "nitrogen": 0}, "what": "one cell of amorphous AlSmO₃", "formula": "Al21Sm21O63", "method": "Quenched from the melt with the learned potential PET-MAD, which also gave the vibrations, and relaxed with its cell in r²SCAN (our DFT code). The gap with vibrations is from one snapshot, so its difference from the gap at rest is noisy. A gap is at Γ. It passes over one filled level for every 20 anions, and up to as many empty ones that are spread over fewer than ten atoms. The optical permittivity is from r²SCAN in VASP.", "check_against_measurements": {"summary": "Barriers for holes were compared with 18 photoemission values from three groups, mostly of simple oxides on GaN. A change of insulator within one group's values was 0.63 eV off, against 1.03 eV for predicting no change, but among the metal oxides alone it was hardly better than predicting no change. Barriers for electrons failed the same check (1.6 eV off, no better than no change), and oxynitrides, the interface's own dipole and the other properties are unchecked.", "properties": {"barrier for holes": {"bar": "missed, with an error in a change of 0.63 eV, where 0.5 was allowed and predicting no change gives 1.03", "least_change_taken_as_resolved": "0.65 eV"}}, "failed": {"barrier for electrons": "an error in a change of 1.63 eV, against a bar of 0.50 and 1.60 for predicting no change"}}, "known_limit": "Against 12 measured cases on GaN and SiC, ten of this method's conduction edges were within about 0.8 eV, as often high as low. MgO's was about 3 eV too low, and that of an oxide of Al and Ti 1.5 eV too high. So a change in the barrier for electrons between insulators was no better than predicting none. Where our DFT code holds a lanthanide's 4f shell in the core, it uses pslibrary's PAW files with an added f projector. That projector was set by agreement with VASP, so a repeat in VASP isn't wholly independent.", "caveats": ["The learned potential treated Sm as Y. DFT has Sm with its 4f shell in the core, so the edges leave out any 4f levels.", "By our own rule, a cell is partly crystallised if its cations' strongest Bragg peak is over half a perfect crystal's. Glassy ones have 0.15 to 0.4 of it, and some lie between.", "The hybrid's gaps of these glasses can miss those of real films by about 2 eV either way. Silica's is 9.9 eV against a measured 8.9 (Afanas'ev and Stesmans, 2000), and MgO's barriers on GaN are 2.3 eV for holes and 0.1 for electrons, against a measured 1.2 and 2.8 (Supardan and colleagues, 2019)."], "quench_ps": 13.8, "partly_crystallised": false, "density_g_cm3": 5.416, "optical_permittivity_zz": 3.394, "gap_ev": {"r2scan": 4.072, "hse06": 5.053, "dielectric_dependent_pbe0": 6.196, "dielectric_dependent_pbe0_with_vibrations": 5.873}, "cations": {"Al": {"anions_around": 4.333, "median_bond_angstrom": 1.786}, "Sm": {"anions_around": 6.333, "median_bond_angstrom": 2.364}}, "largest_force_left_ev_angstrom": 0.028, "structure_from_learned_potential": {"lattice_angstrom": [[11.201, 0.0, 0.0], [0.0, 11.201, 0.0], [0.0, 0.0, 11.201]], "sites_fractional": [["O", 0.7096, 0.8093, 0.1275], ["Al", 0.8425, 0.8242, 0.465], ["Sm", 0.7573, 0.1431, 0.2777], ["Sm", 0.3682, 0.2446, 0.369], ["Al", 0.1476, 0.4743, 0.4605], ["Al", 0.5676, 0.6521, 0.4185], ["O", 0.4197, 0.622, 0.941], ["O", 0.6552, 0.5875, 0.3063], ["O", 0.7891, 0.155, 0.7455], ["O", 0.9825, 0.9036, 0.4367], ["O", 0.6848, 0.1554, 0.4668], ["O", 0.9547, 0.8473, 0.0576], ["Sm", 0.9286, 0.79, 0.8617], ["Sm", 0.265, 0.9353, 0.9041], ["O", 0.1186, 0.2939, 0.9647], ["Sm", 0.2688, 0.0622, 0.5906], ["Al", 0.4392, 0.6652, 0.7859], ["Sm", 0.0272, 0.1399, 0.8283], ["Al", 0.818, 0.0107, 0.6786], ["Al", 0.2319, 0.0855, 0.1711], ["O", 0.5615, 0.1933, 0.8731], ["O", 0.2574, 0.3754, 0.5221], ["O", 0.6377, 0.4759, 0.0546], ["O", 0.2381, 0.8315, 0.0731], ["O", 0.2245, 0.4475, 0.7594], ["Al", 0.4708, 0.1458, 0.7562], ["Sm", 0.5901, 0.7428, 0.9955], ["O", 0.7276, 0.3707, 0.6052], ["O", 0.9172, 0.1025, 0.9875], ["Sm", 0.7167, 0.5903, 0.7169], ["O", 0.2053, 0.4896, 0.3156], ["O", 0.5483, 0.0156, 0.6909], ["Sm", 0.5087, 0.0666, 0.1249], ["O", 0.6828, 0.1437, 0.0967], ["O", 0.416, 0.2824, 0.6888], ["Sm", 0.093, 0.3907, 0.1788], ["O", 0.4825, 0.239, 0.2182], ["Al", 0.6686, 0.3097, 0.4725], ["Sm", 0.5772, 0.4196, 0.2297], ["O", 0.8719, 0.6698, 0.495], ["O", 0.3371, 0.9971, 0.2405], ["O", 0.415, 0.53, 0.1752], ["O", 0.9348, 0.6871, 0.2306], ["Sm", 0.5831, 0.9942, 0.4866], ["Al", 0.3447, 0.5203, 0.0337], ["O", 0.4154, 0.5901, 0.4174], ["O", 0.2691, 0.7322, 0.2919], ["O", 0.2977, 0.1034, 0.0252], ["O", 0.3653, 0.6363, 0.6506], ["Al", 0.0159, 0.0339, 0.3405], ["Sm", 0.461, 0.4737, 0.5895], ["O", 0.7382, 0.3519, 0.335], ["O", 0.5368, 0.5169, 0.7666], ["O", 0.9152, 0.4485, 0.1652], ["Sm", 0.8204, 0.5198, 0.0068], ["Al", 0.8052, 0.3127, 0.7287], ["O", 0.7631, 0.9206, 0.5624], ["Al", 0.8493, 0.8191, 0.1989], ["Sm", 0.0903, 0.6998, 0.1099], ["O", 0.5598, 0.9408, 0.9389], ["O", 0.8033, 0.9299, 0.8118], ["O", 0.4152, 0.0986, 0.479], ["Al", 0.9862, 0.6512, 0.6009], ["O", 0.0889, 0.0335, 0.1901], ["O", 0.1971, 0.8876, 0.5783], ["O", 0.8817, 0.9807, 0.2263], ["O", 0.0084, 0.4109, 0.4314], ["O", 0.9628, 0.313, 0.7256], ["O", 0.1397, 0.1013, 0.436], ["O", 0.0838, 0.9537, 0.8575], ["Al", 0.2636, 0.2601, 0.0188], ["Sm", 0.8483, 0.533, 0.3391], ["Al", 0.2623, 0.3248, 0.6771], ["Sm", 0.0594, 0.4601, 0.8347], ["O", 0.0022, 0.6168, 0.9538], ["O", 0.1623, 0.2053, 0.6713], ["O", 0.9876, 0.7953, 0.6644], ["O", 0.2301, 0.2449, 0.1873], ["O", 0.93, 0.1621, 0.3664], ["O", 0.5187, 0.3563, 0.4377], ["O", 0.6081, 0.0014, 0.2831], ["O", 0.7626, 0.6743, 0.9076], ["O", 0.1927, 0.5284, 0.0751], ["Al", 0.3268, 0.5846, 0.2874], ["Al", 0.6155, 0.8426, 0.2611], ["Al", 0.5233, 0.894, 0.7894], ["Sm", 0.0129, 0.2318, 0.5266], ["O", 0.7589, 0.8171, 0.3374], ["O", 0.3366, 0.0699, 0.7793], ["O", 0.9719, 0.0471, 0.6398], ["O", 0.5832, 0.747, 0.7782], ["O", 0.6152, 0.596, 0.5531], ["O", 0.3704, 0.3691, 0.987], ["Al", 0.3346, 0.843, 0.1972], ["Al", 0.0435, 0.9155, 0.5839], ["O", 0.7617, 0.4072, 0.8488], ["O", 0.3805, 0.8223, 0.8001], ["Al", 0.9667, 0.0007, 0.092], ["Sm", 0.7218, 0.077, 0.9217], ["Sm", 0.2866, 0.7309, 0.5112], ["Sm", 0.5557, 0.3841, 0.9032], ["O", 0.1255, 0.6141, 0.5303], ["O", 0.4854, 0.8215, 0.1611], ["O", 0.534, 0.8053, 0.4046], ["O", 0.9291, 0.5707, 0.7198]]}, "structure_after_r2scan": {"lattice_angstrom": [[11.69, 0.049, -0.208], [0.049, 10.847, -0.027], [-0.208, -0.027, 11.447]], "sites_fractional": [["O", 0.7148, 0.809, 0.1346], ["Al", 0.8449, 0.8199, 0.4767], ["Sm", 0.7546, 0.1488, 0.2708], ["Sm", 0.3724, 0.2245, 0.3445], ["Al", 0.1519, 0.4818, 0.4522], ["Al", 0.5525, 0.6532, 0.4141], ["O", 0.4479, 0.5968, 0.9268], ["O", 0.6289, 0.6215, 0.2876], ["O", 0.7635, 0.1445, 0.7274], ["O", 0.9697, 0.904, 0.4344], ["O", 0.7025, 0.1591, 0.4623], ["O", 0.9525, 0.8468, 0.067], ["Sm", 0.939, 0.7786, 0.8602], ["Sm", 0.2655, 0.9189, 0.9056], ["O", 0.1301, 0.292, 0.9582], ["Sm", 0.2677, 0.0777, 0.5928], ["Al", 0.4542, 0.6554, 0.7758], ["Sm", 0.0413, 0.1426, 0.8414], ["Al", 0.824, 0.0007, 0.683], ["Al", 0.2287, 0.0533, 0.1566], ["O", 0.5412, 0.1859, 0.8813], ["O", 0.2615, 0.3858, 0.5168], ["O", 0.6447, 0.4933, 0.0534], ["O", 0.2353, 0.879, 0.1032], ["O", 0.2492, 0.4686, 0.7555], ["Al", 0.4515, 0.1394, 0.7667], ["Sm", 0.611, 0.7218, 0.9927], ["O", 0.7495, 0.3734, 0.5968], ["O", 0.9211, 0.1115, 0.996], ["Sm", 0.7209, 0.5857, 0.7016], ["O", 0.193, 0.5011, 0.3047], ["O", 0.5236, 0.0115, 0.695], ["Sm", 0.5134, 0.0569, 0.1107], ["O", 0.6802, 0.1559, 0.0907], ["O", 0.3981, 0.2687, 0.6816], ["Sm", 0.0459, 0.3268, 0.2444], ["O", 0.4865, 0.2397, 0.2038], ["Al", 0.6747, 0.3171, 0.4685], ["Sm", 0.5689, 0.4286, 0.2195], ["O", 0.8708, 0.6585, 0.5128], ["O", 0.3459, 0.0143, 0.2514], ["O", 0.3984, 0.5385, 0.1662], ["O", 0.939, 0.6908, 0.2406], ["Sm", 0.586, 0.9981, 0.49], ["Al", 0.348, 0.5307, 0.0187], ["O", 0.4134, 0.5813, 0.4057], ["O", 0.2763, 0.7402, 0.2912], ["O", 0.2966, 0.0991, 0.0244], ["O", 0.3862, 0.6482, 0.6357], ["Al", 0.0062, 0.0336, 0.341], ["Sm", 0.4564, 0.4602, 0.5762], ["O", 0.7295, 0.3692, 0.3345], ["O", 0.5448, 0.5085, 0.7474], ["O", 0.9054, 0.4359, 0.1785], ["Sm", 0.8309, 0.4896, 0.9983], ["Al", 0.7971, 0.3011, 0.7283], ["O", 0.7622, 0.9128, 0.5686], ["Al", 0.8509, 0.8208, 0.2049], ["Sm", 0.0925, 0.7012, 0.1261], ["O", 0.5755, 0.9341, 0.9353], ["O", 0.8114, 0.9255, 0.8158], ["O", 0.4095, 0.083, 0.4756], ["Al", 0.9968, 0.6566, 0.6057], ["O", 0.0845, 0.0394, 0.2007], ["O", 0.1922, 0.8921, 0.5946], ["O", 0.8836, 0.9846, 0.2296], ["O", 0.0222, 0.4064, 0.4305], ["O", 0.9468, 0.3043, 0.7442], ["O", 0.1042, 0.0793, 0.466], ["O", 0.0827, 0.9369, 0.8718], ["Al", 0.2617, 0.2606, 0.0345], ["Sm", 0.8251, 0.5604, 0.336], ["Al", 0.2583, 0.3406, 0.671], ["Sm", 0.0997, 0.4799, 0.8618], ["O", 0.9915, 0.6067, 0.9817], ["O", 0.1507, 0.2306, 0.668], ["O", 0.9838, 0.8113, 0.6483], ["O", 0.2247, 0.2335, 0.1871], ["O", 0.9429, 0.1849, 0.3425], ["O", 0.526, 0.3401, 0.4329], ["O", 0.618, 0.9965, 0.2809], ["O", 0.7694, 0.6573, 0.8986], ["O", 0.2116, 0.5893, 0.0057], ["Al", 0.3202, 0.5833, 0.2828], ["Al", 0.6215, 0.8266, 0.2637], ["Al", 0.526, 0.8869, 0.7928], ["Sm", 0.9872, 0.2395, 0.5471], ["O", 0.7677, 0.8027, 0.344], ["O", 0.3184, 0.0694, 0.7873], ["O", 0.9653, 0.0515, 0.6497], ["O", 0.5904, 0.7416, 0.7679], ["O", 0.6183, 0.5814, 0.5315], ["O", 0.3634, 0.3691, 0.9953], ["Al", 0.3493, 0.8531, 0.2112], ["Al", 0.0456, 0.9357, 0.5716], ["O", 0.7413, 0.3845, 0.8442], ["O", 0.3951, 0.8085, 0.814], ["Al", 0.9657, 0.0038, 0.0988], ["Sm", 0.7214, 0.0813, 0.9157], ["Sm", 0.2839, 0.7428, 0.5086], ["Sm", 0.5466, 0.3907, 0.9041], ["O", 0.1251, 0.6209, 0.5281], ["O", 0.4875, 0.8277, 0.1599], ["O", 0.5321, 0.8114, 0.4026], ["O", 0.9656, 0.587, 0.7373]]}, "run_times": ["r²SCAN and HSE06 on the channel's crystal in our DFT code (4 atoms): 11 s on 16 vCPUs (Intel Xeon).", "melt, quench and vibrations of the glass with PET-MAD, 6 runs (105 atoms): 2,243 to 2,611 s each on 4 vCPUs (AMD EPYC).", "r²SCAN relaxation of the glass in our DFT code, 6 runs (105 atoms): 200 to 678 s each on 16 vCPUs (AMD EPYC, Intel Xeon).", "levels of the glass in our DFT code, once with HSE06 and twice with dielectric-dependent PBE0, 6 runs (105 atoms): 163 to 250 s each on 16 vCPUs (AMD EPYC).", "melt and quench of the insulator on the channel with PET-MAD, 10 runs (292 atoms): 1,273 to 4,472 s each on 16 vCPUs (AMD EPYC).", "r²SCAN relaxation of the stack in our DFT code, 10 runs (382 atoms): 460 to 1,142 s each on 16 vCPUs (AMD EPYC, Intel Xeon)."]}